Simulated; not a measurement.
{"formula": "TiCrC2", "space_group": "P6_3/mmc", "property": "magnetic ground state among collinear orders", "method": {"name": "r²SCAN", "program": "dft", "known_error": "On metals of V to Ni other than oxides and halides in our tests, it told rightly whether a magnet has a net moment or is an antiferromagnet in 82 of 96, made strong magnets' net moments 14% too large on average, and gave moments to 13 of 22 that have no magnetic order. Its competing phases and elements may have used one too. Put on one zero, their energies agreed within 0.13 meV per atom in nine of ten, but about one magnetic run in fifty ended in another state."}, "notes": ["The moments are spins alone, and a site's is that within a sphere whose radius is about 0.4 of its atom's shortest bond.", "r²SCAN puts the magnetic metals Cr, Fe and Co too low in energy beside many of their compounds, so one that has been made can seem unstable, most of all where that element is among its competing phases."], "caution": "Some of these results are doubtful; see the notes after them.", "values": {"magnetic_order": "antiferromagnetic", "kind_of_order_is_decided_in_this_method": true, "net_moment_μB_per_formula_unit": 0.0, "site_moments_μB": {"Cr": [0.62, -0.62]}, "list_of_orders": [{"order": "the ground state's order (spins opposed in 2/3 of the Cr–Cr pairs at 2.93 Å, 1/3 at 5.08 Å and 2/3 at 5.15 Å)", "energy_meV_per_magnetic_atom": -3.7}, {"order": "spins opposed in 2/3 of the Cr–Cr pairs at 2.93 Å, 1/3 at 5.08 Å and half at 5.15 Å", "energy_meV_per_magnetic_atom": -3.0}, {"order": "spins opposed in 2/3 of the Cr–Cr pairs at 2.93 Å, 1/3 at 5.08 Å and 1/3 at 5.15 Å (0.5 μB on Cr)", "energy_meV_per_magnetic_atom": -2.4}, {"order": "spins opposed in 2/3 of the Cr–Cr pairs at 2.93 Å, 2/3 at 5.08 Å and 1/3 at 5.15 Å (0.3 μB on Cr)", "energy_meV_per_magnetic_atom": -0.4}, {"order": "no moments", "energy_meV_per_magnetic_atom": 0}]}, "structure": {"cell": {"a": 2.941, "c": 9.715}, "sites": [["Ti", "2a", 0, 0, 0], ["Cr", "2c", "1/3", "2/3", 0.25], ["C", "4f", "1/3", "2/3", 0.6326]], "relaxed_in": "r²SCAN", "starting_structure": "a calculated one from the Alexandria database"}, "ground_state": {"method": "r²SCAN", "program": "dft", "energy_above_hull_meV_per_atom": 60}, "notes_on_the_results": {"notes": ["By their coarse meshes of k-points, the list's energies can be several meV off.", "Spins are opposed in 2/3 of the Cr–Cr pairs at 2.94 Å. DFT often gives a metal weak moments that the real one lacks, so this one's may not be real.", "This is the lowest state found from 16 collinear starts. The list's distances and energies, per Cr, are from rougher runs with fewer k-points, on the structure relaxed from parallel spins. With the two compared states relaxed and with the full k-points, this state lies 5.0 meV per Cr below the state without moments."]}}